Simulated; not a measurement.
{"formula": "CsCaMnCl6", "space_group": "C2", "property": "Bader charges", "method": {"name": "r²SCAN+U+rVV10 (U = 1.7 eV on Mn), with Bader's analysis of the density", "program": "our DFT code", "known_error": "In our tests on over 100 crystals, our DFT code's and VASP's mean charges of an element differed by 0.01 e in the median, and by about 0.3 e at most, in perchlorates, where our DFT code's match a calculation with all the electrons."}, "notes": ["Sites are numbered by element in the order of the structure's list, and are given only where an element's atoms differ by 0.05 e or more.", "A Bader charge is not an oxidation state: in a salt it's usually smaller, and in an alloy it also counts how the atoms share the space.", "Our own script averages the atoms' charges, and gives any maximum of the density on a bond between two like atoms of a non-metal or metalloid to those atoms.", "The remaining notes are on the crystal's structure and ground state.", "In our tests on five chlorides and bromides, the gap in r²SCAN with a U was up to 1.5 eV too narrow.", "r²SCAN+U+rVV10 can choose the wrong magnetic order, or give one to a crystal that really has none."], "caution": "The crystal's structure or ground state is in some doubt; see the notes after the results.", "values": {"mean_charges_e": {"Cs": 0.9, "Ca": 1.59, "Mn": 1.62, "Cl": -0.69}, "charges_of_unlike_sites_e": {"Cl1": -0.64, "Cl2": -0.65, "Cl3": -0.77}, "mean_basin_volumes_Å3": {"Cs": 39.0, "Ca": 13.2, "Mn": 9.6, "Cl": 33.1}}, "structure": {"cell": {"a": 6.959, "b": 11.014, "c": 7.641, "beta": 93.46}, "sites": [["Cs", "2a", 0, 0, 0], ["Ca", "2b", 0, 0.6735, 0.5], ["Mn", "2b", 0, 0.3213, 0.5], ["Cl", "4c", 0.1437, 0.4709, 0.6747], ["Cl", "4c", 0.165, 0.176, 0.6712], ["Cl", "4c", 0.2207, 0.8103, 0.7154]], "relaxed_in": "r²SCAN+U+rVV10 (U = 1.7 eV on Mn)", "starting_structure": "a calculated one from the Alexandria database"}, "ground_state": {"method": "r²SCAN+U+rVV10", "program": "our DFT code", "energy_above_hull_meV_per_atom": 71, "magnetic_order": "ferromagnetic", "kind_of_order_is_decided_in_this_method": false}, "notes_on_the_results": {"notes": ["The basins leave out 11% of the cell, where the density is under 0.001 electrons per bohr³.", "The remaining notes are on the crystal's structure and ground state.", "The magnetic order is undecided, since the lowest states are too close to rank with confidence.", "The gap depends on the order: in r²SCAN+U+rVV10 and on the same k-points, another state, with opposed spins and no net moment, has a gap that is 0.06 eV wider."]}, "run_times": {"this_property": ["Our DFT code, r²SCAN+U+rVV10 single point with Bader charges (9 atoms, 196 k-points, spin-polarised): 67 s on 16 vCPUs (Intel Xeon)."]}}